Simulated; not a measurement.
{"formula": "Cd2ZnSe2S", "space_group": "Cmc2_1", "property": "point defect", "of": {"defect": "In on Cd's site"}, "method": {"name": "HSE06 supercell at one k-point, with the atoms held where r²SCAN+rVV10 left them after a search in PBEsol, and corrected for its size", "program": "VASP 6.6.1, with our DFT code for the band gap and the permittivities, and pydefect 0.10.1 for the correction"}, "notes": ["Charges from +1 to −1 were calculated, in a supercell of 48 atoms whose images lie 9.8 Å apart. There, at one mean-value k-point, away from Γ, VASP relaxed eleven defect structures with PBEsol, and then, with r²SCAN+rVV10, the best at each charge that the defect held. A relaxation stops, often at its first step in the second functional, once it is predicted to gain under 4 meV more in the first or 8 meV in the second, and that gain is counted. One that runs out of steps may have up to 50 meV left. The size correction (after Kumagai and Oba) uses a static permittivity of 9.2 to 9.8 by axis.", "Only the nearest neighbours are listed, so longer bonds may be left out.", "A shallow level's depth isn't the hybrid's own, since the model takes its mass and permittivity from the study in r²SCAN.", "The remaining notes are on the crystal's structure and ground state.", "The gap in r²SCAN+rVV10 is typically 20 to 30% too narrow, by our tests."], "values": {"host_band_gap_eV": 2.03, "stable_charges": [1, 0], "transition_levels": [{"charges": "+1/0", "above_valence_band_eV": 2.0, "below_conduction_band_eV": 0.02, "kind": "shallow donor"}]}, "structure": {"cell": {"a": 12.505, "b": 7.166, "c": 6.708}, "sites": [["Cd", "8b", 0.1588, 0.1754, 0], ["Zn", "4a", 0, 0.3515, 0.4833], ["Se", "8b", 0.1557, 0.1793, 0.6059], ["S", "4a", 0, 0.3563, 0.1348]], "relaxed_in": "r²SCAN+rVV10", "starting_structure": "a calculated one from the Alexandria database"}, "ground_state": {"method": "r²SCAN+rVV10", "program": "our DFT code", "energy_above_hull_meV_per_atom": 22, "magnetic_order": "none"}, "notes_on_the_results": {"notes": ["VASP then ran HSE06 on two of the defect's structures and on the perfect cell, with the atoms held. Those are the states that were stable in r²SCAN or might become so, and the hybrid hasn't tested any other charge. The valence-band top is the perfect cell's highest level, moved by r²SCAN's step from its k-point to the true top, and the gap of 2.0 eV is HSE06's by our DFT code.", "As the Fermi level rises through the gap, the defect's charge goes from +1 to 0. (+1/0) is shallow: no deeper state of its electron was found, and a hydrogen-like model with a calculated band mass of 0.14 free-electron masses binds it by roughly 0.021 eV. No negative state was found to be stable in the gap.", "Counting from the valence-band top, the study from r²SCAN+rVV10's energies, in the same gap, has (+1/0) shallow, about 0.021 eV from the conduction-band bottom by a hydrogen-like model.", "At a charge of +1, it has 1 S at 2.49 Å and 3 Se at 2.58 Å, where Cd had 1 S at 2.54 Å and 3 Se at 2.64 Å."], "on_the_method": {"known_error": "Twenty donors' levels were 0.13 eV from measured ones on average, but the eight deeper than 0.1 eV were 0.3 off and the worst 1.2."}}, "run_times": {"this_property": ["Our DFT code, r²SCAN single point, 2 runs (12 atoms): 9 s (36 k-points) and 20 s (128 k-points) on 4 vCPUs (AMD EPYC).", "Our DFT code, r²SCAN single point with band energies, 3 runs (12 atoms, 36 k-points): from 10 s (bands at 4 k-points) to 27 s (bands at 57 k-points) on 4 vCPUs (AMD EPYC), summing to 47 s.", "Our DFT code, HSE06 single point (12 atoms, 36 k-points): 69 s on 16 vCPUs (AMD EPYC).", "Our DFT code, r²SCAN single point with band energies (12 atoms, 64 k-points, bands at 4 k-points): 20 s on 4 vCPUs (AMD EPYC).", "Our DFT code, r²SCAN DFPT Γ-point phonons, permittivity and Born charges with their ground state (12 atoms, 72 k-points, 6×6×6 k-mesh for the density and further k-points of its own for the field's response): 2.7 min on 16 vCPUs (AMD EPYC).", "pydefect, finite-size charge corrections, 17 runs: 2 to 4 s each on 4 vCPUs, summing to 41 s.", "Its runs, timed or not, include those on the perfect crystal, and the semilocal search for the defect's structures."]}}